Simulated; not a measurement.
{"reaction": "V(OMe)4 → V(OMe)3 + OMe", "what": "Loss of OMe from tetramethoxovanadium as a radical, in the gas", "ligands": {"OMe": "methoxo"}, "about": "Each species is calculated as one uncharged molecule in vacuum, in its lowest form found, whatever its form in a real solid, liquid or vapour. Molecules are chosen to fill series, and some have never been made.", "series": ["Loss of OMe from M(OMe)4 as a radical, in the gas", "Loss of X from VX4 as a radical, in the gas"], "method": {"program": "The DFT code, in Gaussian basis sets, with all electrons and scalar relativity (X2C).", "structures": "Shapes, conformers and spins were searched with the learned potential OrbMol-v2. The lowest few of each spin were then relaxed in PBE0-D3(BJ), which also gave the harmonic vibrations. That used x2c-TZVPPall on C and H, and the energies' basis on other atoms.", "energies": "Single points on those structures, each with a search for lower electronic states, in x2c-TZVPPall (quadruple zeta from K on) with added diffuse functions, and with no counterpoise correction. Open shells are unrestricted, and so is a singlet where that lowers it. Each species has the spin that is lowest in ωB97M-V, which is the main method. ωB97M(2) is a double hybrid. Its second-order term can fail badly for a partly filled d shell, above all in the first row.", "CCSD(T)": "On restricted Hartree–Fock orbitals, in x2c-TZVPPall, plus MP2's change on going to x2c-QZVPPall with added diffuse functions. Hf to Hg instead have cc-pwCVTZ-PP and cc-pwCVQZ-PP, with core potentials. The valence is correlated, with any shells just under it, and the rest is frozen. It isn't extrapolated to a complete basis.", "thermal_terms": "An ideal gas at 1 bar, of rigid rotors with PBE0-D3(BJ)'s unscaled harmonic vibrations. The entropy of modes under about 100 cm⁻¹ is damped by Grimme's formula. Only one conformer counts, so entropies and free energies of floppy molecules are rough. All the methods share these terms, and the spin–orbit shift.", "charges_and_bond_orders": "Intrinsic charges and spin populations come from the DFT code's own form of intrinsic atomic orbitals, and bond orders are Wiberg–Mayer indices in similar orbitals.", "spin_orbit_coupling": "Only degenerate radicals' first-order lowering is counted, from their PBE0 orbitals, or for a free atom from the DFT code's built-in PBE atom."}, "check_against_measurements": "This reaction counts as unchecked, as the check had too few cases like it. On 30 measured transition metals' bond enthalpies (nearly all to F, Cl or methyl, and none of them to Zr or Hf), ωB97M-V is off by a mean of 18 kJ/mol (4.8%), and passes the marks that were set beforehand.", "check_of_the_search": "Of 139 random reactions that were searched again, with 2.5 times the effort and other random starts, 0 of 263 species and 2 of 32 saddles came out over 4 kJ/mol lower. The largest fall in a barrier was 41 kJ/mol (13%). The reaction enthalpies moved by a mean of 0.1 kJ/mol (0.04%). That leaves out 1 whose repeat hadn't ended.", "doubts": ["Some of these results are doubtful; see the notes after them."], "products_less_reactants": {"enthalpy_at_298_K_kJ_per_mol": {"ωB97M-V": 327.5, "PBE0-D3(BJ)": 327.1, "r²SCAN-D4": 361.7, "ωB97M(2)": 358.1, "CCSD(T)": 359.4}, "agreement": "The 5 values agree on its sign. They span 35 kJ/mol, or 11% of ωB97M-V's.", "its_parts_kJ_per_mol": {"ωB97M-V electronic energy": 342.4, "spin–orbit shift": -0.8, "PBE0-D3(BJ) zero-point energy": -17.6, "heating to 298 K": 3.4}, "PBE0-D3(BJ)_entropy_at_298_K_J_per_mol_K": 191, "ωB97M-V_Gibbs_energy_at_1_bar_kJ_per_mol": {"298 K": 271, "500 K": 232, "700 K": 193}, "D3(BJ)_dispersion's_part_of_PBE0's_value_kJ_per_mol": 12.2}, "the_broken_bond_in_PBE0-D3(BJ)": {"ligand": "OMe", "distances_Å": {"V–O": 1.772}, "bond_order": 0.93, "relaxed_force_constant_N_per_m": 389, "ligand's_intrinsic_charge_e": -0.38, "ligand's_Bader_charge_e": -0.54, "electronic_energy_to_part_the_unrelaxed_fragments_kJ_per_mol": 390, "their_relaxation_afterwards_kJ_per_mol": {"the rest": -43, "the ligand": -5}}, "ceilings_on_the_rate": {"method": "A rough ceiling, as no path was searched: the equilibrium constant, times the rate at which the two products would rejoin if every collision of hard spheres 5 Å across did so, and at most kT/h. A barrier to rejoining, a change of spin or the need to line up makes the real rate lower, perhaps by powers of ten. It's the forward rate alone, in the high-pressure limit, so a small molecule at a reactor's pressure can be far slower, and a surface far faster. The rates aren't checked against measurements, and an error of 10 kJ/mol changes one 8-fold at 300 °C. The methods share their entropies, whose error can be tenfold too, and isn't in the spread.", "200 °C": {"log10_of_the_rate_per_s": {"ωB97M-V": -16.3, "PBE0-D3(BJ)": -16.2, "r²SCAN-D4": -20.0, "ωB97M(2)": -19.6, "CCSD(T)": -19.8}, "spread_across_methods_in_powers_of_ten": 3.8, "in_ωB97M-V": {"set_by": "the products' parting", "ΔH_kJ_per_mol": 326, "log10_of_the_prefactor_of_exp(−ΔH/RT)_per_s": 19.8}}, "300 °C": {"log10_of_the_rate_per_s": {"ωB97M-V": -10.0, "PBE0-D3(BJ)": -10.0, "r²SCAN-D4": -13.1, "ωB97M(2)": -12.8, "CCSD(T)": -12.9}, "spread_across_methods_in_powers_of_ten": 3.2, "in_ωB97M-V": {"set_by": "the products' parting", "ΔH_kJ_per_mol": 326, "log10_of_the_prefactor_of_exp(−ΔH/RT)_per_s": 19.7}}, "400 °C": {"log10_of_the_rate_per_s": {"ωB97M-V": -5.6, "PBE0-D3(BJ)": -5.6, "r²SCAN-D4": -8.3, "ωB97M(2)": -8.0, "CCSD(T)": -8.1}, "spread_across_methods_in_powers_of_ten": 2.7, "in_ωB97M-V": {"set_by": "the products' parting", "ΔH_kJ_per_mol": 325, "log10_of_the_prefactor_of_exp(−ΔH/RT)_per_s": 19.6}}}, "species": [{"species": "V(OMe)4", "name": "tetramethoxovanadium", "formula": "C4H12O4V", "spin": "doublet", "⟨S²⟩_in_ωB97M-V": 0.757, "starts_relaxed": {"by the learned potential": 32, "by DFT, until clearly higher": 3}, "in_PBE0-D3(BJ)": {"bonds_to_the_centre": [{"ligand": "OMe", "count": 4, "distances_Å": {"V–O": 1.772}, "bond_order": 0.93, "relaxed_force_constant_N_per_m": 389, "ligand's_intrinsic_charge_e": -0.38}], "angles_degrees": {"O–V–O": [107, 111]}, "centre's_charge_e": {"intrinsic": 1.5, "Bader": 2.15}, "centre's_intrinsic_spin_population": 1.03, "dipole_moment_D": 0.01, "highest_filled_level_eV": -6.24, "orbital_gap_eV": 4.58, "zero_point_energy_kJ_per_mol": 438.6, "entropy_at_298_K_J_per_mol_K": 509, "strongest_harmonic_infrared_bands_[cm⁻¹,km/mol]": [[663, 424], [705, 172], [1109, 627], [1118, 354], [3009, 295]], "atoms_Å": "V 0.000 0.000 0.000; C 0.335 -1.273 -2.525; O 0.438 -0.133 -1.712; H -0.707 -1.454 -2.808; H 0.719 -2.164 -2.017; H 0.918 -1.113 -3.435; C 0.254 -1.783 2.204; O 0.635 -1.378 0.916; H -0.835 -1.796 2.315; H 0.674 -1.113 2.962; H 0.634 -2.791 2.386; C -2.605 1.121 -0.246; O -1.769 0.044 0.088; H -3.599 0.940 0.169; H -2.224 2.065 0.158; H -2.695 1.218 -1.333; C 2.011 1.935 0.559; O 0.696 1.468 0.709; H 2.706 1.339 1.159; H 2.332 1.899 -0.488; H 2.060 2.972 0.902"}}, {"species": "V(OMe)3", "name": "trimethoxovanadium", "formula": "C3H9O3V", "spin": "triplet", "⟨S²⟩_in_ωB97M-V": 2.01, "spins_tried": ["singlet", "triplet"], "electronic_energies_of_other_low_spins_over_this_one_kJ_per_mol": {"broken-symmetry singlet (a mixture of spins, with ⟨S²⟩ = 0.73 in ωB97M-V)": {"ωB97M-V": 23.7, "PBE0-D3(BJ)": 30.3, "r²SCAN-D4": 24.6, "ωB97M(2)": 22.3}}, "starts_relaxed": {"by the learned potential": 66, "by DFT, until clearly higher": 2}, "in_PBE0-D3(BJ)": {"bonds_to_the_centre": [{"ligand": "OMe", "count": 2, "distances_Å": {"V–O": 1.758}, "bond_order": 0.92, "relaxed_force_constant_N_per_m": 358, "ligand's_intrinsic_charge_e": -0.42}, {"ligand": "OMe", "count": 1, "distances_Å": {"V–O": 1.803}, "bond_order": 0.85, "relaxed_force_constant_N_per_m": 358, "ligand's_intrinsic_charge_e": -0.46}], "angles_degrees": {"O–V–O": [114, 132]}, "centre's_charge_e": {"intrinsic": 1.29, "Bader": 1.82}, "centre's_intrinsic_spin_population": 2.07, "dipole_moment_D": 2.08, "highest_filled_level_eV": -5.8, "orbital_gap_eV": 4.59, "zero_point_energy_kJ_per_mol": 325.5, "entropy_at_298_K_J_per_mol_K": 467, "strongest_harmonic_infrared_bands_[cm⁻¹,km/mol]": [[619, 215], [1123, 242], [1215, 880], [1248, 195], [3007, 224]], "atoms_Å": "V 0.000 0.000 0.000; C -2.238 -1.736 -1.329; O -1.300 -1.012 -0.613; H -2.452 -2.684 -0.825; H -3.174 -1.174 -1.414; H -1.877 -1.955 -2.340; C 1.385 2.414 -1.429; O 0.813 1.409 -0.667; H 1.625 2.056 -2.435; H 2.308 2.769 -0.958; H 0.700 3.263 -1.521; C 1.734 -1.475 1.766; O 0.692 -0.568 1.565; H 1.385 -2.327 2.361; H 2.556 -0.994 2.308; H 2.143 -1.872 0.826"}}, {"species": "OMe", "name": "methoxyl radical", "formula": "CH3O", "smiles": "C[O]", "spin": "doublet", "⟨S²⟩_in_ωB97M-V": 0.754}], "notes_on_the_results": {"doubts": ["ωB97M-V's reaction energy is 32 kJ/mol below CCSD(T)'s 374 (both electronic), so the main value is unsure."]}, "run_times": ["search over shapes, conformers and spins, with the learned potential OrbMol-v2, 3 runs (5 to 21 atoms): 16 to 253 s each on 4 vCPUs (AMD EPYC).", "PBE0-D3(BJ) relaxations and vibrations, in the DFT code, 2 runs (16 to 21 atoms): 1,030 to 1,266 s each on 8 vCPUs (AMD EPYC).", "single points in four functionals, with PBE0's charges and bond orders, in the DFT code, 3 runs (16 to 21 atoms): 221 to 321 s each on 8 vCPUs (AMD EPYC).", "PBE0-D3(BJ) relaxations and vibrations, in the DFT code (5 atoms): 26 s on 4 vCPUs (AMD EPYC).", "single points in four functionals, with PBE0's charges and bond orders, in the DFT code (5 atoms): 17 s on 4 vCPUs (AMD EPYC).", "CCSD(T) in a triple-zeta basis, and MP2 in a quadruple-zeta one, in the DFT code (21 atoms): 66 s on one H200.", "CCSD(T) in a triple-zeta basis, and MP2 in a quadruple-zeta one, in the DFT code, in which at least one calculation stopped for want of memory (16 atoms): 411 s on 16 vCPUs (AMD EPYC).", "CCSD(T) in a triple-zeta basis, and MP2 in a quadruple-zeta one, in the DFT code (16 atoms): 829 s on 32 vCPUs (AMD EPYC).", "CCSD(T) in a triple-zeta basis, and MP2 in a quadruple-zeta one, in the DFT code (5 atoms): 16 s on 4 vCPUs (AMD EPYC).", "PBE0-D3(BJ) single points of the two unrelaxed fragments, in the DFT code (16 atoms): 13 s on 8 vCPUs (AMD EPYC)."]}